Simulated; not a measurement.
{"formula": "Tl2B4O5(OH)4·H2O", "space_group": "P-1", "property": "electric field gradients and quadrupole couplings", "method": {"name": "r²SCAN", "program": "dft", "known_error": "In our tests on 74 crystals, 83 quadrupole couplings of various elements lay typically 10% from the measured ones, and within 25% four times in five, though small ones can be far off."}, "notes": ["The gradients are for atoms at rest. Vzz is the tensor's principal value of largest size. A coupling is the size of eQVzz/h, for the isotope's tabulated quadrupole moment Q (Stone, IAEA, INDC(NDS)-0833, 2021). A site's number counts its element's sites in the structure's order.", "Spin–orbit coupling is left out, which can move the gradients at and beside Tl. In our tests it moved some heavy elements' by next to nothing, and Bi's in Bi₂Se₃ by over half.", "We haven't compared a gradient at Tl1 and Tl2 with measurement, so the known error doesn't cover it.", "Our tests had no ²H. Where water or a CH₃, NH₃ or NH₄ group turns, a measured coupling is an average, and can be far smaller.", "The remaining notes are on the crystal's structure and ground state.", "The gap in r²SCAN is typically 20 to 30% too narrow, by our tests.", "With spin–orbit coupling a gap in r²SCAN is usually too narrow, so it needn't be nearer the real one than the gap without."], "caution": "Some of these results are doubtful; see the notes after them.", "values": {"sites": {"Tl1": {"Vzz_1e21_V_per_m2": 10.7, "asymmetry": 0.48}, "Tl2": {"Vzz_1e21_V_per_m2": -5.42, "asymmetry": 0.63}, "H1": {"Vzz_1e21_V_per_m2": 3.75, "asymmetry": 0.08, "isotope": "2H", "quadrupole_coupling_size_MHz": 0.259, "highest_NQR_line_MHz": 0.199}, "H2": {"Vzz_1e21_V_per_m2": 3.06, "asymmetry": 0.09, "isotope": "2H", "quadrupole_coupling_size_MHz": 0.212, "highest_NQR_line_MHz": 0.164}, "H3": {"Vzz_1e21_V_per_m2": 3.43, "asymmetry": 0.13, "isotope": "2H", "quadrupole_coupling_size_MHz": 0.237, "highest_NQR_line_MHz": 0.185}, "H4": {"Vzz_1e21_V_per_m2": 3.34, "asymmetry": 0.1, "isotope": "2H", "quadrupole_coupling_size_MHz": 0.231, "highest_NQR_line_MHz": 0.179}, "H5": {"Vzz_1e21_V_per_m2": 4.0, "asymmetry": 0.1, "isotope": "2H", "quadrupole_coupling_size_MHz": 0.276, "highest_NQR_line_MHz": 0.214}, "H6": {"Vzz_1e21_V_per_m2": 2.85, "asymmetry": 0.13, "isotope": "2H", "quadrupole_coupling_size_MHz": 0.197, "highest_NQR_line_MHz": 0.154}, "B1": {"Vzz_1e21_V_per_m2": 2.5, "asymmetry": 0.08, "Vzz_axis": "at 89° to its shortest bond (to O)", "isotope": "11B", "quadrupole_coupling_size_MHz": 2.45, "highest_NQR_line_MHz": 1.23}, "B2": {"Vzz_1e21_V_per_m2": -0.49, "asymmetry": 0.32, "Vzz_axis": "towards a neighbouring O", "isotope": "11B", "quadrupole_coupling_size_MHz": 0.479, "highest_NQR_line_MHz": 0.244}, "B3": {"Vzz_1e21_V_per_m2": 2.51, "asymmetry": 0.15, "Vzz_axis": "at 90° to its shortest bond (to O)", "isotope": "11B", "quadrupole_coupling_size_MHz": 2.47, "highest_NQR_line_MHz": 1.24}, "B4": {"Vzz_1e21_V_per_m2": -0.55, "asymmetry": 0.32, "Vzz_axis": "at 29° to its shortest bond (to O)", "isotope": "11B", "quadrupole_coupling_size_MHz": 0.537, "highest_NQR_line_MHz": 0.273}, "O1": {"Vzz_1e21_V_per_m2": 11.1, "asymmetry": 0.36, "isotope": "17O", "quadrupole_coupling_size_MHz": 6.87, "highest_NQR_line_MHz": 2.01}, "O2": {"Vzz_1e21_V_per_m2": 7.59, "asymmetry": 0.22, "isotope": "17O", "quadrupole_coupling_size_MHz": 4.7, "highest_NQR_line_MHz": 1.4}, "O3": {"Vzz_1e21_V_per_m2": 7.67, "asymmetry": 0.18, "isotope": "17O", "quadrupole_coupling_size_MHz": 4.75, "highest_NQR_line_MHz": 1.42}, "O4": {"Vzz_1e21_V_per_m2": 10.9, "asymmetry": 0.84, "isotope": "17O", "quadrupole_coupling_size_MHz": 6.72, "highest_NQR_line_MHz": 1.82}, "O5": {"Vzz_1e21_V_per_m2": 9.67, "asymmetry": 0.42, "isotope": "17O", "quadrupole_coupling_size_MHz": 5.99, "highest_NQR_line_MHz": 1.74}, "O6": {"Vzz_1e21_V_per_m2": 7.65, "asymmetry": 0.22, "isotope": "17O", "quadrupole_coupling_size_MHz": 4.73, "highest_NQR_line_MHz": 1.41}, "O7": {"Vzz_1e21_V_per_m2": 11.1, "asymmetry": 0.98, "isotope": "17O", "quadrupole_coupling_size_MHz": 6.87, "highest_NQR_line_MHz": 1.82}, "O8": {"Vzz_1e21_V_per_m2": 7.54, "asymmetry": 0.09, "isotope": "17O", "quadrupole_coupling_size_MHz": 4.66, "highest_NQR_line_MHz": 1.4}, "O9": {"Vzz_1e21_V_per_m2": -7.38, "asymmetry": 0.97, "isotope": "17O", "quadrupole_coupling_size_MHz": 4.57, "highest_NQR_line_MHz": 1.21}, "O10": {"Vzz_1e21_V_per_m2": -12.6, "asymmetry": 0.91, "isotope": "17O", "quadrupole_coupling_size_MHz": 7.78, "highest_NQR_line_MHz": 2.09}}}, "structure": {"cell": {"a": 7.275, "b": 7.948, "c": 9.02, "alpha": 69.32, "beta": 88.72, "gamma": 77.88}, "sites": [["Tl", "2i", 0.07, 0.1323, 0.1892], ["Tl", "2i", 0.2086, 0.5699, 0.2106], ["H", "2i", 0.1101, 0.7528, 0.4867], ["H", "2i", 0.3662, 0.6633, 0.8289], ["H", "2i", 0.3759, 0.6376, 0.522], ["H", "2i", 0.3657, 0.927, 0.0652], ["H", "2i", 0.455, 0.1939, 0.3716], ["H", "2i", 0.5012, 0.9115, 0.7505], ["B", "2i", 0.147, 0.2409, 0.5788], ["B", "2i", 0.2692, 0.1213, 0.8569], ["B", "2i", 0.3116, 0.4313, 0.8297], ["B", "2i", 0.46, 0.2698, 0.6505], ["O", "2i", 0.0047, 0.2796, 0.4654], ["O", "2i", 0.1204, 0.1506, 0.7347], ["O", "2i", 0.2306, 0.2866, 0.9057], ["O", "2i", 0.2569, 0.9581, 0.9907], ["O", "2i", 0.2859, 0.5763, 0.8831], ["O", "2i", 0.3099, 0.2963, 0.5286], ["O", "2i", 0.3591, 0.7409, 0.4204], ["O", "2i", 0.4198, 0.4348, 0.7018], ["O", "2i", 0.455, 0.1069, 0.7882], ["O", "2i", 0.4701, 0.2113, 0.2604]], "relaxed_in": "r²SCAN", "starting_structure": "a guess, made by putting other elements into another crystal's structure, and relaxing or resizing it with learned potentials"}, "ground_state": {"method": "r²SCAN", "program": "dft", "energy_above_hull_meV_per_atom": 5, "magnetic_order": "none"}, "notes_on_the_results": {"notes": ["By Löwdin's projections, B1's p orbital along the axis of Vzz holds 0.53 electrons, and the two across it 0.61 each on average; B3's p orbital along the axis of Vzz holds 0.53 electrons, and the two across it 0.61 each on average; B4's p orbital along the axis of Vzz holds 0.58 electrons, and the two across it 0.58 each on average. These counts move charge from anions to cations, so they compare only between sites with like neighbours, and to about 0.03 electron. In our tests an imbalance of under 0.2 electron followed the gradient poorly.", "Where the asymmetry is near 1, Vzz's sign and axis say little."]}, "run_times": {"this_property": ["r²SCAN single point with electric field gradients (44 atoms, 100 k-points): 31 s on 16 vCPUs (Intel Xeon).", "r²SCAN single point (44 atoms, 100 k-points): 29 s on 16 vCPUs (Intel Xeon).", "Together these used 16 vCPU-minutes."]}}